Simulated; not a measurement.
{"formula": "URe2", "space_group": "Cmcm", "property": "electric field gradients and quadrupole couplings", "method": {"name": "r²SCAN", "program": "dft", "known_error": "In our tests on 74 crystals, none a known magnet or with a U, 83 quadrupole couplings lay typically 10% from the measured ones, but small ones can be far off, and in four salts with nearly degenerate d orbitals Fe's Mössbauer splittings were mostly 1.6 to 3 times too large."}, "notes": ["The gradients are for atoms at rest. Vzz is the tensor's principal value of largest size. A coupling is the size of eQVzz/h, for the isotope's tabulated quadrupole moment Q (Stone, IAEA, INDC(NDS)-0833, 2021). A site's number counts its element's sites in the structure's order. The gradients are calculated with harder PAW data than usual, which can change the gradients at elements other than Re by about a tenth.", "Spin–orbit coupling is left out, which can move the gradients at and beside U and Re. In our tests it moved some heavy elements' by next to nothing, and Bi's in Bi₂Se₃ by over half.", "The gradients are those of the magnetic state, whose order, uneven filling of the orbitals or slight distortion can give a site a gradient or an asymmetry that the structure's symmetry forbids. Where it makes a site's atoms differ, the largest is given. An NQR line leaves out the hyperfine field of that order, which would split it.", "The remaining notes are on the crystal's structure and ground state.", "A partly filled 5f shell has several states in r²SCAN, and a calculation can end in one that is up to 0.1 eV per atom above the lowest, with another gap and another ranking of the magnetic orders. In our tests, r²SCAN's volumes for metals with moments on uranium ran from 4% too small to 7% too large. An order of the 5f electrons can distort a crystal far more here than it really does: in our tests it strained a cubic one by 3.5%.", "DFT can miss strong correlation in the 5f bands of uranium, so the real states at the Fermi level may be quite different.", "r²SCAN can give a metal moments that are too large, or that the real one lacks, and can choose the wrong order."], "caution": "The crystal's structure or ground state is in some doubt; see the notes after the results.", "values": {"sites": {"U": {"Vzz_1e21_V_per_m2": null}, "Re1": {"Vzz_1e21_V_per_m2": -28.8, "asymmetry": 0.5, "Vzz_axis": "at 29° to its shortest bond (to Re)", "isotope": "187Re", "quadrupole_coupling_size_MHz": 1353, "highest_NQR_line_MHz": 389}, "Re2": {"Vzz_1e21_V_per_m2": -16.7, "asymmetry": 0.07, "Vzz_axis": "along b", "isotope": "187Re", "quadrupole_coupling_size_MHz": 782, "highest_NQR_line_MHz": 234}, "Re3": {"Vzz_1e21_V_per_m2": -19.8, "asymmetry": 0.62, "Vzz_axis": "at 21° to its shortest bond (to Re)", "isotope": "187Re", "quadrupole_coupling_size_MHz": 931, "highest_NQR_line_MHz": 262}}}, "structure": {"cell": {"a": 5.883, "b": 8.63, "c": 8.604}, "sites": [["U", "8f", 0, 0.3338, 0.068], ["Re", "4a", 0, 0, 0], ["Re", "4c", 0, 0.8223, 0.25], ["Re", "8g", 0.2472, 0.5804, 0.25]], "relaxed_in": "r²SCAN", "starting_structure": "a calculated one from the Materials Project"}, "ground_state": {"method": "r²SCAN", "program": "dft", "energy_above_hull_meV_per_atom": 0, "magnetic_order": "ferromagnetic", "kind_of_order_is_decided_in_this_method": false}, "notes_on_the_results": {"notes": ["In 10²¹ V/m², Vzz comes out as −36.9 (asymmetry 0.45) at U. That isn't given as a value, since the f shell may be partly filled, and this calculation can't be relied on for which of its orbitals are filled.", "By Löwdin's projections, Re1's d orbitals hold 5.86 electrons, and dxy + dx²−y² − (dxz + dyz)/2 − dz² is +0.07, with z along the axis of Vzz; Re2's d orbitals hold 5.86 electrons, and dxy + dx²−y² − (dxz + dyz)/2 − dz² is +0.03, with z along the axis of Vzz; Re3's d orbitals hold 5.89 electrons, and dxy + dx²−y² − (dxz + dyz)/2 − dz² is +0.14, with z along the axis of Vzz. These counts move charge from anions to cations, so they compare only between sites with like neighbours, and to about 0.03 electron. A positive imbalance makes Vzz more positive, but uneven p orbitals, which aren't counted, often outweigh it.", "The remaining notes are on the crystal's structure and ground state.", "The crystal's relaxation began in space group P6_3/mmc with 12 atoms in the primitive cell, and didn't keep that symmetry.", "The ground state's moments on uranium are the spins alone, without the orbital moments that spin–orbit coupling brings. The real moments on uranium, and their order, may be quite different, and in many such metals they vanish.", "The magnetic order is undecided, since an order that lay near or below parallel spins in rougher runs has no final run on this structure."]}, "run_times": {"this_property": ["r²SCAN single point with electric field gradients (24 atoms, 432 k-points, spin-polarised, 800 eV cutoff): 17 min on 32 vCPUs (AMD EPYC).", "r²SCAN single point with electric field gradients (24 atoms, 192 k-points, spin-polarised, 800 eV cutoff): 25 min on 16 vCPUs (AMD EPYC).", "r²SCAN single point (24 atoms, 300 k-points, spin-polarised): 7.0 min on 16 vCPUs (AMD EPYC).", "Together these used 17 vCPU-hours."]}}